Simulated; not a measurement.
{"series": "Core levels after adsorption of the compounds MCl5 on bare Cu(111)", "what_changes": "the central atom M", "about": "These values are gathered from the members' own records, and the series may have further members that aren't given here. A pair of members is compared in the methods that have both. The methods disagree on it if two put it in opposite orders, each by more than any stated margin, and it's otherwise too close to tell if one is within that margin. Signs are counted likewise. A percentage is null where the mean size is within the margin. Agreement between methods doesn't show that they're right.", "quantities": [{"quantity": "Cl 2p3/2 binding energy from the Fermi level, in eV", "methods_and_checks": ["Plane-wave PAW DFT in VASP 6.6.1, as the difference of total energies with and without a core hole, corrected on a surface for the hole's periodic images. Each functional takes the same structure, which r²SCAN+rVV10 in our DFT code relaxed, mostly from a learned potential's proposal. Each element's binding energies are tied to one measured line, so the functionals' agreement on their size shows little, and it's their changes between members that test them. The runs have a frozen core, and on our test molecules r²SCAN's 2p shifts of Al, Si, P and S were on average 6 to 7% larger than all-electron PySCF's, by up to 0.6 eV, and some metals' were off by as large a share or more. A small shift whose initial- and final-state parts nearly cancel can be off by a larger one. A member with unlike atoms of an element gives the sort that its note names. Unless the quantity names an element, that atom can be of another element from one member to the next, as the one that binds comes first. Outside metals each face has its own zero, its vacuum level, so a change of binding energy between faces includes that of their potentials, and spectra wouldn't show it as it stands. Members can differ in their site and coverage, and their own records have the known errors."], "members": [{"member": "MoCl5", "note": "2p3/2 of Cl in MoCl5, bonded to Mo, and to 2 Cu of the surface; its sort is unchecked against measurements", "r²SCAN": 198.45, "RPBE": 198.52, "PBEsol": 198.55}, {"member": "TaCl5", "note": "2p3/2 of Cl in TaCl5, bonded to Ta, and to Cu of the surface; its sort is unchecked against measurements", "r²SCAN": 198.73, "RPBE": 198.75, "PBEsol": 198.76}, {"member": "WCl5", "note": "2p3/2 of Cl in WCl5, bonded to W, and to 2 Cu of the surface; its sort is unchecked against measurements", "r²SCAN": 198.5, "RPBE": 198.6, "PBEsol": 198.65}], "agreement": {"margin": 0.1, "all methods": {"on_each_member's_sign": {"agree": 3, "disagree": 0}, "on_each_pair's_order": {"agree": 2, "disagree": 0, "too_close_to_tell": 1}}, "RPBE against r²SCAN": {"on_each_member's_sign": {"agree": 3, "disagree": 0}, "on_each_pair's_order": {"agree": 2, "disagree": 0, "too_close_to_tell": 1}, "mean_difference": 0.0633, "mean_absolute_difference_as_percent_of_the_mean_size": 0.0, "mean_absolute_difference_in_changes_between_members_as_percent_of_their_mean_size": 28.6}, "PBEsol against r²SCAN": {"on_each_member's_sign": {"agree": 3, "disagree": 0}, "on_each_pair's_order": {"agree": 2, "disagree": 0, "too_close_to_tell": 1}, "mean_difference": 0.0933, "mean_absolute_difference_as_percent_of_the_mean_size": 0.0, "mean_absolute_difference_in_changes_between_members_as_percent_of_their_mean_size": 42.9}}}, {"quantity": "shift from the substrate's own line, of a surface atom that the species has changed, in eV", "methods_and_checks": ["Plane-wave PAW DFT in VASP 6.6.1, as the difference of total energies with and without a core hole, corrected on a surface for the hole's periodic images. Each functional takes the same structure, which r²SCAN+rVV10 in our DFT code relaxed, mostly from a learned potential's proposal. Each element's binding energies are tied to one measured line, so the functionals' agreement on their size shows little, and it's their changes between members that test them. The runs have a frozen core, and on our test molecules r²SCAN's 2p shifts of Al, Si, P and S were on average 6 to 7% larger than all-electron PySCF's, by up to 0.6 eV, and some metals' were off by as large a share or more. A small shift whose initial- and final-state parts nearly cancel can be off by a larger one. A member with unlike atoms of an element gives the sort that its note names. Unless the quantity names an element, that atom can be of another element from one member to the next, as the one that binds comes first. Outside metals each face has its own zero, its vacuum level, so a change of binding energy between faces includes that of their potentials, and spectra wouldn't show it as it stands. Members can differ in their site and coverage, and their own records have the known errors."], "members": [{"member": "MoCl5", "note": "2p3/2 of surface Cu bonded to 9 Cu, and to Cl and Mo of the species; its sort is unchecked against measurements", "r²SCAN": -0.08, "RPBE": -0.08, "PBEsol": -0.07}, {"member": "TaCl5", "note": "2p3/2 of surface Cu bonded to 9 Cu, and to Cl and Ta of the species; its sort is unchecked against measurements", "r²SCAN": -0.01, "RPBE": -0.03, "PBEsol": -0.02}, {"member": "WCl5", "note": "2p3/2 of surface Cu bonded to 9 Cu, and to Cl and W of the species; its sort is unchecked against measurements", "r²SCAN": -0.08, "RPBE": -0.07, "PBEsol": -0.05}], "agreement": {"margin": 0.1, "all methods": {"on_each_member's_sign": {"agree": 0, "disagree": 0, "too_close_to_tell": 3}, "on_each_pair's_order": {"agree": 0, "disagree": 0, "too_close_to_tell": 3}}, "RPBE against r²SCAN": {"on_each_member's_sign": {"agree": 0, "disagree": 0, "too_close_to_tell": 3}, "on_each_pair's_order": {"agree": 0, "disagree": 0, "too_close_to_tell": 3}, "mean_difference": -0.00333, "mean_absolute_difference_as_percent_of_the_mean_size": null, "mean_absolute_difference_in_changes_between_members_as_percent_of_their_mean_size": null}, "PBEsol against r²SCAN": {"on_each_member's_sign": {"agree": 0, "disagree": 0, "too_close_to_tell": 3}, "on_each_pair's_order": {"agree": 0, "disagree": 0, "too_close_to_tell": 3}, "mean_difference": 0.01, "mean_absolute_difference_as_percent_of_the_mean_size": null, "mean_absolute_difference_in_changes_between_members_as_percent_of_their_mean_size": null}}}]}